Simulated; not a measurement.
{"material": "amorphous SiO₂/largely crystalline HfO₂ with an oxide layer of 75% Li and 25% Pb", "family": "dipole layers between amorphous silica and largely crystalline hafnia", "design": {"dopant": "Li", "codopant": "Pb", "share": 25}, "added_cations_1e14_per_cm2": {"Li": 5.44, "Pb": 1.81}, "method": "Learned potentials made this structure. NEP89 quenched the two films, and PET-MAD relaxed them, and then, with every mass set to 25 u, melted the middle of the stack at 5000 K, held it at 3200 K for 4.5 ps, cooled it to 1400 K in 9 ps and then to 100 K, and relaxed it. r²SCAN at 500 eV (PAW, Γ point, dipole correction) then relaxed it for up to 12 steps, towards 0.12 eV/Å. Atoms tagged 0 stayed where the potentials put them, and those tagged 2 moved as one body. The undoped stacks' and crystalline oxides' values were calculated beforehand in the DFT code, with the same PAW files. A threshold shift is the vacuum step of a blank, which is the same stack with a layer of HfO₂, less this stack's.", "check_against_measurements": "This method missed its check: for six elements, differences between mean shifts were 0.32 V off, where 0.25 was allowed and predicting no change gives 0.44. That supports a large change's direction, and not its size. The other quantities are unchecked. No measured shift was compared for Li. No measured shift was compared for Pb.", "limits": "There is no silicon channel, gate metal or fixed charge, and the layer was put at the interface by hand. The potentials have no explicit long-range electrostatics. PET-MAD's energies favour large dipoles more than r²SCAN's do, so it probably exaggerates differences between layers. The slab's free faces can set its gap. The melt's height is fixed by an assumed volume for each oxide, which the added thickness mostly repeats.", "note": "This is one small glass. Its step scatters from glass to glass by 0.6 to 1.2 V, depending on the layer, so only the mean of many is a prediction. A state's shares are as the DFT code divides it among the atoms, and another division would give other shares.", "zero_of_the_shifts": "The blank only adds HfO₂ to HfO₂, which should shift nothing, yet its vacuum step lies 0.26 ± 0.05 V from that of the stack with no layer, for an unknown cause. So the zero of these shifts is unsure by about that much, and those from the blank were mostly more negative than the measured ones.", "threshold_shift_of_all_cells_V": {"mean": -0.996, "standard_error": 0.079, "cells": 126, "mean_from_the_stack_with_no_layer": -0.726}, "r2SCAN": {"vacuum_step_hafnia_less_silica_eV": 1.153, "slab_gap_eV": 1.82, "highest_filled_state_shares": {"O": 0.97, "Si": 0.0, "Hf": 0.03, "Li": 0.0, "Pb": 0.0}, "lowest_empty_state_shares": {"O": 0.35, "Si": 0.01, "Hf": 0.03, "Li": 0.0, "Pb": 0.61}, "threshold_shift_V": -2.746, "largest_force_left_eV_per_angstrom": 0.704, "dopants": {"Li": {"effective_coordination_number": 3.36, "oxygen_bond_angstrom": 1.936, "share_of_its_oxygens_on_Si": 0.57, "share_of_its_oxygens_on_Hf": 0.62}, "Pb": {"effective_coordination_number": 2.49, "oxygen_bond_angstrom": 2.205, "share_of_its_oxygens_on_Si": 0.6, "share_of_its_oxygens_on_Hf": 0.6}}, "Si_O_Si_bridges": 42, "oxygens_on_one_Si": 12, "O_O_bonds": 0}, "structure_from_the_learned_potentials": {"cell_angstrom": [10.5, 10.5, 28.0], "elements": "O O O Si O Si O Si O O O Si Si O Si O Si O O Si O O O Si Si O O O Si Si O Si O Si O Si O Si O Si O O Si O Si O O O O Si O O O O O O O O O O Si O Si O Si O O O O O Si O O O O O Hf O Hf Hf Hf Hf O O O O Hf O O Hf O O Hf O O Hf O O Hf O O O Hf O O O O Hf O Hf Hf O O O Hf O Hf O Hf O Hf O O Hf O O O O O O O O O O Hf Hf O Hf O Hf O O Hf O Li Li O O Li O Pb Li O Pb Li O Li", "tags": "0001011001011100000101101101110001101010100110110100101011000011010100011111211122112121222222122211211121212212221112121112222121121121221221121111111111111", "positions_angstrom": [[5.747, 2.725, 7.727], [1.735, 3.892, 5.758], [0.318, 4.396, 7.905], [6.221, 3.118, 9.218], [6.294, 5.914, 7.587], [5.804, 0.142, 13.944], [1.745, 3.848, 10.087], [0.259, 4.372, 6.277], [9.318, 0.576, 5.497], [8.273, 5.402, 12.683], [5.131, 6.697, 5.491], [9.624, 8.643, 11.107], [0.701, 4.867, 9.475], [0.468, 1.543, 12.522], [8.843, 1.992, 6.157], [10.344, 5.91, 5.874], [7.461, 5.685, 8.689], [9.013, 8.357, 6.136], [1.593, 8.544, 7.861], [6.821, 7.918, 10.68], [6.5, 4.325, 5.536], [5.561, 8.738, 10.045], [9.59, 9.881, 12.16], [5.953, 2.95, 6.138], [1.541, 7.971, 9.353], [6.093, 5.874, 14.171], [3.918, 0.04, 8.723], [10.045, 5.046, 10.696], [9.833, 5.725, 12.189], [4.232, 8.926, 9.108], [9.634, 3.344, 5.667], [9.035, 6.769, 6.338], [1.346, 0.962, 8.529], [0.342, 1.621, 14.21], [8.372, 1.75, 12.171], [6.416, 5.857, 5.958], [0.384, 8.778, 10.13], [2.049, 9.017, 6.378], [6.659, 1.849, 10.14], [10.226, 0.905, 8.56], [6.991, 6.447, 10.026], [4.352, 7.884, 7.83], [3.193, 3.701, 6.486], [1.311, 6.391, 9.343], [7.363, 6.577, 13.463], [0.735, 9.336, 5.521], [2.983, 8.38, 10.016], [5.984, 0.55, 12.357], [9.304, 1.963, 7.726], [6.766, 1.84, 11.764], [8.743, 6.346, 7.911], [9.842, 10.011, 7.833], [0.314, 5.412, 13.42], [4.4, 3.028, 5.573], [8.195, 8.708, 10.349], [3.531, 5.275, 6.967], [4.959, 3.842, 9.883], [5.164, 1.431, 14.765], [7.236, 1.981, 5.822], [2.794, 10.474, 6.486], [9.833, 9.723, 6.233], [7.792, 6.409, 5.383], [9.692, 0.945, 11.708], [6.438, 0.304, 17.13], [3.943, 6.858, 6.594], [9.839, 1.035, 10.118], [7.516, 4.09, 9.006], [9.833, 7.338, 11.992], [2.828, 7.73, 5.78], [3.059, 2.506, 7.609], [2.815, 0.906, 7.838], [6.715, 7.615, 12.293], [1.472, 0.351, 18.017], [3.389, 3.114, 12.679], [9.886, 0.533, 14.865], [2.329, 4.169, 15.221], [0.367, 5.632, 22.186], [0.677, 3.167, 16.848], [0.303, 4.673, 15.39], [0.016, 9.204, 17.82], [2.118, 8.296, 21.082], [7.366, 5.632, 22.186], [8.332, 7.29, 14.521], [1.624, 8.112, 18.755], [7.368, 6.885, 20.603], [6.332, 7.682, 16.389], [9.116, 8.296, 21.085], [3.773, 9.224, 17.138], [7.365, 4.161, 20.799], [5.613, 3.045, 21.088], [0.366, 9.411, 20.799], [9.115, 4.484, 22.614], [7.368, 0.38, 22.192], [7.364, 1.634, 20.611], [9.135, 5.226, 16.408], [0.366, 0.379, 22.193], [5.621, 9.733, 22.614], [2.116, 4.482, 22.616], [3.537, 2.734, 14.553], [10.13, 3.058, 14.39], [7.369, 9.413, 20.795], [1.344, 5.764, 17.024], [7.844, 3.893, 17.738], [4.684, 9.509, 14.158], [5.611, 1.677, 22.565], [3.856, 5.762, 17.645], [2.114, 6.925, 22.554], [0.374, 2.052, 18.48], [5.616, 6.927, 22.556], [3.865, 5.632, 22.184], [5.299, 5.936, 16.126], [3.863, 4.159, 20.796], [9.114, 9.731, 22.617], [9.118, 1.675, 22.565], [2.664, 7.442, 17.191], [9.25, 3.206, 18.944], [2.567, 0.067, 16.463], [2.114, 1.672, 22.567], [8.212, 7.132, 16.671], [5.614, 4.486, 22.611], [5.563, 2.052, 16.904], [6.882, 5.585, 17.431], [1.914, 1.348, 14.707], [2.114, 3.042, 21.091], [0.366, 6.884, 20.601], [3.866, 6.885, 20.601], [2.119, 9.73, 22.612], [6.094, 3.112, 18.459], [9.119, 6.925, 22.558], [9.004, 9.037, 16.343], [9.331, 7.657, 18.401], [0.366, 1.632, 20.609], [2.065, 3.168, 18.962], [4.833, 3.872, 15.869], [9.114, 3.044, 21.09], [2.666, 4.103, 17.302], [3.863, 1.633, 20.609], [5.619, 8.296, 21.082], [7.6, 2.522, 16.297], [3.868, 0.379, 22.192], [3.871, 9.412, 20.798], [9.49, 0.538, 17.909], [8.258, 0.453, 16.239], [0.366, 4.159, 20.799], [8.131, 3.479, 13.411], [5.551, 9.24, 16.727], [7.268, 10.316, 14.526], [3.481, 1.936, 16.815], [1.75, 3.012, 11.731], [6.371, 3.21, 12.491], [3.752, 7.766, 13.373], [8.939, 9.158, 14.236], [1.319, 8.874, 16.242], [4.809, 4.677, 11.926], [0.34, 6.433, 18.833], [3.671, 6.99, 15.375], [3.29, 3.494, 9.315]]}, "structure_after_r2SCAN": {"cell_angstrom": [10.5, 10.5, 28.0], "elements": "O O O Si O Si O Si O O O Si Si O Si O Si O O Si O O O Si Si O O O Si Si O Si O Si O Si O Si O Si O O Si O Si O O O O Si O O O O O O O O O O Si O Si O Si O O O O O Si O O O O O Hf O Hf Hf Hf Hf O O O O Hf O O Hf O O Hf O O Hf O O Hf O O O Hf O O O O Hf O Hf Hf O O O Hf O Hf O Hf O Hf O O Hf O O O O O O O O O O Hf Hf O Hf O Hf O O Hf O Li Li O O Li O Pb Li O Pb Li O Li", "tags": "0001011001011100000101101101110001101010100110110100101011000011010100011111211122112121222222122211211121212212221112121112222121121121221221121111111111111", "positions_angstrom": [[5.747, 2.725, 7.727], [1.735, 3.892, 5.758], [0.318, 4.396, 7.905], [6.181, 3.17, 9.211], [6.294, 5.914, 7.587], [5.662, 0.495, 13.992], [1.728, 3.91, 10.101], [0.259, 4.372, 6.277], [9.318, 0.576, 5.497], [8.295, 5.486, 12.652], [5.131, 6.697, 5.491], [9.603, 8.736, 11.042], [0.669, 4.891, 9.468], [0.346, 1.711, 12.422], [8.843, 1.992, 6.157], [10.344, 5.91, 5.874], [7.461, 5.685, 8.689], [9.013, 8.357, 6.136], [1.593, 8.544, 7.861], [6.833, 7.977, 10.621], [6.5, 4.325, 5.536], [5.562, 8.775, 10.002], [9.562, 9.932, 12.143], [5.953, 2.95, 6.138], [1.526, 8.004, 9.366], [6.151, 5.921, 14.109], [3.918, 0.04, 8.723], [9.949, 5.051, 10.593], [9.819, 5.784, 12.069], [4.223, 8.931, 9.098], [9.634, 3.344, 5.667], [9.035, 6.769, 6.338], [1.346, 0.962, 8.529], [0.19, 1.883, 14.103], [8.249, 1.742, 12.146], [6.416, 5.857, 5.958], [0.408, 8.887, 10.12], [2.049, 9.017, 6.378], [6.544, 1.863, 10.1], [10.226, 0.905, 8.56], [7.02, 6.496, 10.0], [4.352, 7.884, 7.83], [3.193, 3.701, 6.486], [1.235, 6.437, 9.358], [7.383, 6.671, 13.393], [0.735, 9.336, 5.521], [2.986, 8.371, 10.012], [5.789, 0.717, 12.356], [9.304, 1.963, 7.726], [6.665, 1.936, 11.721], [8.743, 6.346, 7.911], [9.842, 10.011, 7.833], [0.425, 5.552, 13.191], [4.4, 3.028, 5.573], [8.176, 8.811, 10.273], [3.531, 5.275, 6.967], [4.939, 3.969, 9.812], [5.378, 1.942, 14.666], [7.236, 1.981, 5.822], [2.794, 10.474, 6.486], [9.833, 9.723, 6.233], [7.792, 6.409, 5.383], [9.601, 1.005, 11.678], [6.353, 0.488, 17.116], [3.943, 6.858, 6.594], [9.766, 1.036, 10.085], [7.516, 4.09, 9.006], [9.757, 7.377, 11.814], [2.828, 7.73, 5.78], [3.059, 2.506, 7.609], [2.815, 0.906, 7.838], [6.677, 7.684, 12.225], [1.457, 0.548, 17.547], [3.451, 3.099, 12.54], [9.662, 0.846, 14.746], [2.373, 4.426, 14.974], [0.419, 5.752, 21.848], [0.728, 3.408, 16.565], [0.31, 4.913, 15.2], [0.066, 9.43, 17.584], [2.17, 8.416, 20.743], [7.418, 5.752, 21.848], [8.284, 7.54, 14.373], [1.621, 8.335, 18.499], [7.419, 7.005, 20.264], [6.303, 7.85, 16.283], [9.168, 8.416, 20.746], [3.783, 9.345, 17.002], [7.416, 4.281, 20.46], [5.665, 3.165, 20.75], [0.417, 9.531, 20.46], [9.167, 4.604, 22.275], [7.42, 0.5, 21.854], [7.416, 1.754, 20.272], [9.282, 5.688, 16.135], [0.418, 0.499, 21.854], [5.673, 9.853, 22.276], [2.168, 4.602, 22.278], [3.463, 2.876, 14.479], [9.999, 3.331, 14.21], [7.421, 9.533, 20.457], [1.377, 5.968, 16.838], [7.607, 4.07, 18.034], [4.28, 10.148, 14.323], [5.663, 1.797, 22.226], [3.888, 6.037, 17.497], [2.166, 7.045, 22.216], [0.436, 2.227, 18.154], [5.668, 7.047, 22.218], [3.917, 5.752, 21.846], [5.336, 6.116, 16.006], [3.915, 4.279, 20.458], [9.166, 9.851, 22.278], [9.17, 1.795, 22.226], [2.688, 7.628, 17.007], [9.318, 3.406, 18.642], [2.641, 0.088, 16.037], [2.166, 1.792, 22.229], [8.244, 7.36, 16.537], [5.666, 4.606, 22.272], [5.476, 2.227, 16.869], [6.962, 5.711, 17.238], [1.756, 1.589, 14.533], [2.166, 3.162, 20.753], [0.418, 7.004, 20.263], [3.918, 7.005, 20.263], [2.171, 9.85, 22.273], [5.836, 3.298, 18.487], [9.17, 7.045, 22.22], [8.985, 9.278, 16.186], [9.339, 7.924, 18.263], [0.418, 1.752, 20.271], [2.16, 3.267, 18.63], [4.655, 4.064, 15.962], [9.166, 3.164, 20.752], [2.695, 4.386, 17.088], [3.915, 1.753, 20.271], [5.671, 8.416, 20.744], [7.504, 2.756, 16.47], [3.92, 0.499, 21.854], [3.923, 9.532, 20.46], [9.472, 0.724, 17.795], [8.175, 0.684, 16.233], [0.418, 4.279, 20.461], [8.095, 3.588, 13.373], [5.563, 9.427, 16.693], [7.039, 10.408, 14.55], [3.506, 1.906, 16.45], [1.729, 3.072, 11.746], [6.398, 3.398, 12.307], [3.948, 8.132, 13.27], [8.792, 9.418, 14.155], [1.336, 8.963, 15.944], [4.736, 4.782, 11.882], [0.264, 6.579, 18.514], [3.728, 7.186, 15.15], [3.266, 3.44, 9.367]]}, "run_times": ["melt and quench of 2 cells with the learned potential PET-MAD, 64 runs (157 atoms): 3,296 to 5,521 s each on 4 vCPUs (AMD EPYC, Intel Xeon).", "r²SCAN relaxation, 126 runs (157 atoms): 100 to 691 s each on 16 vCPUs (AMD EPYC, Intel Xeon).", "HSE06 single point, 4 runs (157 atoms): 333 to 671 s each on 16 vCPUs (AMD EPYC, Intel Xeon)."]}